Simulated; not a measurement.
{"material": "amorphous Si₉₀N₁₀ at 2.335 g/cm³", "family": "covalent amorphous films", "design": {"base": "Si", "second": "N", "second_percent": 10, "third": null, "third_percent": 0, "fourth": null, "fourth_percent": 0, "packing": 97}, "nominal_atomic_percent": {"N": 10.0, "Si": 90.0}, "method": "One cell of this glass, which learned potentials quenched from the melt and DFT then relaxed. One cell's values scatter about the glass's. Springs hindered gas molecules from forming while it was hot, and where there is Si they also hinder any O from bonding to C or H. The density is an input. So fast a quench leaves far more dangling bonds than a real film has, and the composition may really crystallise or unmix. VASP then calculated the cells in r²SCAN+rVV10 at one k-point, without spin. A cell counts as relaxed if no force is over 0.15 eV/Å. A learned potential proposes how the ions follow a strain or a field, and directions in which it slides are pinned. That can leave one cell's modulus a fifth too high. The moduli are Voigt's averages, an upper bound. Neighbours are counted within 0.4 Å of the sum of their covalent radii but not across four-membered rings, and their means are over the atoms other than hydrogen. The mean bond length averages each kind of bond's median, and leaves out bonds to hydrogen. The formation energy is from the elements' crystals and molecules, whose runs had their own cutoff and k-meshes, with no correction. The electrons' responses are plain r²SCAN's. The spectrum is of independent electrons on a finer mesh, with the empty bands raised by HSE06's shift. The index is at 633 nm, from ε∞ in a finite field, with that spectrum's dispersion. A defect's absorption can pull a cell's index below √ε∞.", "check_against_measurements": {"summary": "Against measurements on deposited films, at their measured densities, this method's mean error, and its root-mean-square error in a change, were: Young's modulus 15% high and 31% (9 cases, and 4 with no value); index 31% high and 76% (10 cases, and 7 with no value); dielectric constant κ 4% low and 23% (13 cases, and 1 with no value). Over amorphous materials of all sorts, they were 1% high and 2% for 50 bond lengths, and 1% high and 13% for 53 coordination numbers. The index did no better than predicting no change. No formation energy or thermal conductivity was compared.", "properties": {"Young's modulus": {"bar": "missed, with an error in a change of 31%, against a bar of 22% and 143% for predicting no change", "least_change_taken_as_resolved": "37%"}, "dielectric constant κ": {"bar": "missed, with an error in a change of 23%, against a bar of 15% and 40% for predicting no change", "least_change_taken_as_resolved": "27%"}, "mean bond length": {"bar": "missed, with an error in a change of 2.7% among films, against a bar of 2% and 22% for predicting no change", "least_change_taken_as_resolved": "4%"}, "mean coordination number": {"bar": "missed, with an error in a change of 13% (15% among films), against a bar of 10% and 69% for predicting no change", "least_change_taken_as_resolved": "17%"}}, "failed": {"refractive index": "an error in a change of 76%, against a bar of 3.5% and 18% for predicting no change"}}, "atoms_in_the_cell": {"N": 10, "Si": 90}, "density_g_per_cm3": 2.335, "youngs_modulus_gpa": 116.146, "mean_coordination": 3.84, "mean_bond_length_angstrom": 2.268, "formation_energy_ev_per_atom": 0.116, "pressure_gpa": -0.528, "bulk_modulus_gpa": 76.614, "shear_modulus_gpa": 46.558, "hse06_gap_between_levels_at_gamma_ev": 0.209, "failures": ["It gave no response to a field. Its gap in r²SCAN is under 0.25 eV, which is too narrow for a finite field."], "structure_from_the_learned_potential": {"cubic_cell_side_angstrom": 12.379, "positions_angstrom": {"N": [[5.595, 7.041, 6.373], [1.094, 9.853, 11.881], [4.969, 11.534, 7.484], [6.017, 12.214, 2.385], [7.408, 5.791, 4.55], [3.053, 7.838, 0.235], [11.68, 9.025, 5.582], [5.921, 7.121, 9.122], [7.321, 2.556, 9.349], [10.81, 8.556, 11.869]], "Si": [[7.374, 11.871, 5.373], [7.826, 11.616, 9.688], [8.242, 1.957, 0.843], [10.311, 5.633, 1.632], [5.979, 8.093, 7.676], [10.543, 4.894, 3.898], [10.455, 8.231, 10.135], [8.854, 10.099, 4.934], [2.046, 3.619, 8.068], [7.069, 9.266, 1.459], [7.351, 7.538, 10.058], [0.201, 11.322, 3.399], [0.458, 9.154, 4.24], [3.387, 2.334, 6.6], [3.212, 6.219, 0.873], [1.587, 5.006, 4.28], [5.651, 11.165, 1.02], [6.049, 2.206, 10.495], [4.421, 5.77, 6.335], [6.886, 5.302, 0.786], [12.115, 5.457, 5.619], [0.333, 2.649, 1.507], [4.311, 6.619, 9.723], [3.418, 10.598, 1.693], [2.42, 2.123, 2.482], [1.867, 12.266, 2.065], [4.095, 2.21, 0.889], [0.077, 10.779, 9.094], [2.166, 2.754, 4.66], [8.799, 2.818, 6.382], [6.787, 7.325, 5.135], [0.369, 7.986, 2.218], [9.973, 4.395, 10.573], [6.217, 2.798, 3.989], [10.49, 11.584, 2.219], [5.324, 3.484, 6.224], [4.69, 6.365, 2.745], [9.497, 1.272, 2.731], [1.282, 5.842, 2.111], [3.6, 0.253, 7.676], [4.322, 8.173, 11.481], [4.195, 10.297, 10.438], [11.591, 7.595, 6.61], [9.092, 2.428, 9.696], [6.594, 12.255, 7.576], [12.367, 4.855, 10.736], [10.964, 11.988, 12.302], [8.136, 1.545, 4.583], [5.377, 3.789, 12.128], [1.878, 10.918, 10.736], [6.557, 5.008, 3.19], [2.617, 8.745, 5.074], [4.161, 1.001, 9.877], [3.244, 6.526, 4.543], [9.256, 6.307, 9.459], [2.804, 5.903, 8.063], [0.139, 8.388, 8.664], [0.163, 12.155, 5.568], [3.62, 4.978, 11.259], [9.423, 6.714, 7.097], [1.611, 11.407, 7.291], [0.037, 2.057, 5.26], [11.776, 9.972, 11.471], [1.924, 3.523, 10.413], [9.213, 9.585, 2.477], [12.188, 3.477, 7.122], [9.072, 0.683, 11.285], [8.895, 4.279, 0.327], [10.852, 10.577, 6.021], [12.262, 4.773, 0.685], [2.373, 9.176, 7.353], [8.781, 5.083, 5.425], [5.448, 11.93, 4.037], [4.184, 9.953, 3.811], [2.579, 1.536, 11.484], [11.224, 2.682, 3.343], [10.437, 1.921, 7.826], [8.136, 8.657, 6.752], [1.945, 9.041, 0.8], [5.806, 8.367, 3.233], [6.888, 2.303, 7.639], [5.831, 11.944, 11.088], [10.615, 7.999, 1.18], [4.51, 9.933, 8.095], [8.567, 9.434, 9.188], [10.389, 11.716, 8.156], [6.054, 1.528, 1.964], [6.562, 7.55, 12.283], [1.252, 6.655, 9.756], [0.665, 0.683, 0.219]]}}, "structure_relaxed_by_dft": {"cubic_cell_side_angstrom": 12.379, "positions_angstrom": {"N": [[5.615, 7.052, 6.335], [1.034, 9.671, 11.9], [4.985, 11.573, 7.542], [5.971, 12.249, 2.381], [7.421, 5.767, 4.501], [3.085, 7.754, 0.272], [11.728, 8.975, 5.499], [6.036, 7.177, 9.059], [7.28, 2.723, 9.318], [10.703, 8.485, 12.283]], "Si": [[7.343, 11.903, 5.395], [7.529, 11.764, 9.928], [8.224, 2.016, 0.831], [10.294, 5.574, 1.717], [6.068, 8.139, 7.593], [10.556, 4.828, 3.932], [10.276, 8.4, 10.573], [8.837, 10.173, 4.915], [2.019, 3.595, 8.05], [7.075, 9.297, 1.444], [7.423, 7.662, 10.013], [0.204, 11.339, 3.361], [0.532, 9.161, 4.199], [3.393, 2.321, 6.599], [3.218, 6.109, 0.87], [1.644, 4.907, 4.287], [5.591, 11.143, 1.077], [5.924, 2.609, 10.375], [4.431, 5.784, 6.312], [6.886, 5.397, 0.765], [12.165, 5.444, 5.563], [0.319, 2.65, 1.497], [4.424, 6.644, 9.673], [3.377, 10.546, 1.704], [2.424, 2.11, 2.463], [1.868, 12.254, 2.01], [4.083, 2.256, 0.866], [0.189, 10.558, 8.919], [2.156, 2.651, 4.669], [8.767, 2.881, 6.351], [6.771, 7.305, 5.032], [0.413, 7.871, 2.31], [9.976, 4.527, 10.581], [6.176, 2.762, 3.972], [10.491, 11.577, 2.154], [5.304, 3.514, 6.196], [4.703, 6.299, 2.697], [9.472, 1.257, 2.7], [1.311, 5.719, 2.127], [3.618, 0.3, 7.744], [4.311, 8.114, 11.479], [4.069, 10.173, 10.42], [11.722, 7.567, 6.562], [9.061, 2.568, 9.696], [6.618, 12.3, 7.629], [12.367, 4.917, 10.725], [10.95, 11.948, 12.197], [8.127, 1.552, 4.573], [5.329, 3.939, 12.164], [1.746, 10.749, 10.723], [6.569, 4.962, 3.161], [2.683, 8.721, 4.962], [4.194, 1.054, 9.956], [3.267, 6.483, 4.498], [9.385, 6.5, 9.468], [2.896, 5.837, 8.097], [0.756, 8.263, 8.352], [0.091, 12.138, 5.555], [3.529, 5.008, 11.142], [9.529, 6.794, 7.077], [1.625, 11.482, 7.248], [12.371, 2.031, 5.271], [11.699, 9.782, 11.618], [1.853, 3.503, 10.384], [9.167, 9.627, 2.566], [12.172, 3.523, 7.096], [9.03, 0.78, 11.263], [8.875, 4.325, 0.331], [10.863, 10.474, 5.977], [12.228, 4.781, 0.673], [2.538, 9.298, 7.171], [8.79, 5.11, 5.43], [5.369, 12.049, 4.079], [4.244, 9.967, 3.793], [2.533, 1.585, 11.491], [11.218, 2.632, 3.336], [10.387, 2.068, 7.822], [8.12, 8.545, 6.45], [1.943, 8.93, 0.832], [5.786, 8.325, 3.152], [6.864, 2.346, 7.6], [5.541, 11.841, 11.169], [10.56, 7.919, 1.537], [4.588, 9.944, 8.114], [8.617, 9.747, 9.58], [10.334, 11.007, 8.212], [6.052, 1.541, 1.905], [6.595, 7.633, 12.236], [1.446, 6.695, 9.909], [0.63, 0.671, 0.194]]}}, "run_times": ["melt and quenches on learned NEPs in LAMMPS, and an anneal on PET-MAD-S 1.6, 6 runs (100 atoms): 4,105 to 5,860 s each on 4 vCPUs (AMD EPYC).", "r²SCAN+rVV10 relaxation in VASP, 6 runs (100 atoms): 435 to 1,562 s each on 16 vCPUs (AMD EPYC, Intel Xeon).", "r²SCAN response to a field in VASP (100 atoms): 1,707 s on 16 vCPUs (AMD EPYC).", "r²SCAN+rVV10 force constants in VASP (100 atoms): 844 s on 16 vCPUs (AMD EPYC).", "r²SCAN+rVV10 elastic constants in VASP, 6 runs (100 atoms): 801 to 1,387 s each on 16 vCPUs (AMD EPYC, Intel Xeon).", "HSE06 levels in VASP, 4 runs (100 atoms): 117 to 210 s each on 16 vCPUs (AMD EPYC, Intel Xeon).", "r²SCAN optical spectrum in VASP, 4 runs (100 atoms): 716 to 925 s each on 16 vCPUs (AMD EPYC).", "r²SCAN response to a field in VASP, with no result, 3 runs: 123 to 6,366 s each on 16 vCPUs (AMD EPYC)."]}